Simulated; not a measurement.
{"formula": "YIrBN", "space_group": "P4/nmm", "property": "electric field gradients and quadrupole couplings", "method": {"name": "r²SCAN", "program": "dft", "known_error": "These runs use's own PAW data, which differ from the ground state's."}, "notes": ["The gradients are for atoms at rest. Vzz is the tensor's principal value of largest size. A coupling is the size of eQVzz/h, for the isotope's tabulated quadrupole moment Q (Stone, IAEA, INDC(NDS)-0833, 2021).", "Spin–orbit coupling is left out, which can move the gradients at and beside Ir. In our tests it moved some heavy elements' by next to nothing, and Bi's in Bi₂Se₃ by over half."], "caution": "Some of these results are doubtful; see the notes after them.", "values": {"sites": {"Y": {"Vzz_1e21_V_per_m2": -12.5, "asymmetry": 0.0}, "Ir": {"Vzz_1e21_V_per_m2": 44.2, "asymmetry": 0.0, "Vzz_axis": "along c", "isotope": "191Ir", "quadrupole_coupling_size_MHz": 873, "highest_NQR_line_MHz": 436}, "B": {"Vzz_1e21_V_per_m2": -0.98, "asymmetry": 0.0, "isotope": "11B", "quadrupole_coupling_size_MHz": 0.965, "highest_NQR_line_MHz": 0.483}, "N": {"Vzz_1e21_V_per_m2": -1.14, "asymmetry": 0.0, "isotope": "14N", "quadrupole_coupling_size_MHz": 0.561, "highest_NQR_line_MHz": 0.421}}}, "structure": {"origin_choice": 2, "cell": {"a": 3.729, "c": 7.439}, "sites": [["Y", "2c", 0.25, 0.25, 0.3377], ["Ir", "2a", 0.75, 0.25, 0], ["B", "2c", 0.25, 0.25, 0.8444], ["N", "2c", 0.25, 0.25, 0.6433]], "relaxed_in": "r²SCAN", "starting_structure": "a calculated one from the Open Quantum Materials Database"}, "ground_state": {"method": "r²SCAN", "program": "dft", "energy_above_hull_meV_per_atom": 0, "magnetic_order": "none"}, "notes_on_the_results": {"notes": ["By Löwdin's projections in the DFT code, Ir's d orbitals hold 7.91 electrons, and dxy + dx²−y² − (dxz + dyz)/2 − dz² is −0.18, with z along the axis of Vzz. These counts move charge from anions to cations, so they compare only between sites with like neighbours, and to about 0.03 electron. A positive imbalance makes Vzz more positive, but uneven p orbitals, which aren't counted, often outweigh it.", "The gradient at Ir is less sure than the known error says.", "At Y, B and N, a coarser mesh of k-points may change the gradient by up to a quarter, or by 0.04 × 10²¹ V/m² where it is small."]}, "run_times": {"this_property": ["r²SCAN single point with electric field gradients (8 atoms, 3,872 k-points): 69 s on 4 vCPUs (Intel Xeon).", "r²SCAN single point with electric field gradients on a coarser k-mesh as a check (8 atoms, 1,728 k-points): 26 s on 4 vCPUs (Intel Xeon).", "r²SCAN single point (8 atoms, 968 k-points): 15 s on 4 vCPUs (AMD EPYC).", "Together these used 7.3 vCPU-minutes."]}}